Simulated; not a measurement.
{"formula": "Mg(OH)2", "space_group": "P-3m1", "property": "relaxed structure and ground state", "method": {"name": "B3LYP", "program": "dft", "in_general": "The crystal is relaxed with density functional theory in a plane-wave PAW code, using B3LYP, a hybrid functional that was fitted to molecules, with a fifth of exact exchange, with spin. DFT starts from a learned potential's guess (PET-MAD or PET-OMat) where that lies near the starting structure, and from the starting structure too where the guess goes far. A few collinear magnetic orders are tried wherever a moment survives, and the relaxation keeps the starting symmetry unless such an order lowers it. All this is at 0 K, for perfectly ordered crystals, without zero-point energy, spin–orbit coupling, a Hubbard U or long-range dispersion forces. Here r²SCAN relaxes each crystal first and searches its magnetic orders. B3LYP then relaxes it again on a coarser k-mesh, and its energy is corrected to the usual mesh by the change that r²SCAN shows between the two. In HSE06, where we tested it, that leaves an error of about 2 meV per atom in an insulator, and up to 20 in a metal. Where both functionals give a crystal no moments and a gap of over 0.15 eV, and r²SCAN shows that the coarser mesh displaces its structure, that is corrected in the same way."}, "values": {"volume_Å3_per_atom": 8.61, "density_g_per_cm3": 2.25, "formation_energy_eV_per_atom": -1.876, "band_gap_eV": 6.24, "least_direct_gap_eV": 6.24, "magnetic_order": "none"}, "structure": {"cell": {"a": 3.168, "c": 4.952}, "sites": [["Mg", "1a", 0, 0, 0], ["O", "2d", "1/3", "2/3", 0.2092], ["H", "2d", "1/3", "2/3", 0.4023]], "relaxed_in": "B3LYP", "starting_structure": "a measured one from the Crystallography Open Database", "before_relaxation": {"space_group": "P-3m1", "cell": {"a": 3.142, "c": 4.766}, "sites": [["Mg", "1a", 0, 0, 0], ["O", "2d", "1/3", "2/3", 0.2216], ["H", "2d", "1/3", "2/3", 0.4303]]}}, "measured": ["Measured at an unlisted temperature: a = 3.142 Å and c = 4.766 Å (Neues Jahrbuch für Mineralogie. Monatshefte, page 137, 1967; COD 1000054). The relaxed volume is 5.6% larger. In the measured cell, the relaxed fractional coordinates put every atom but H within 0.06 Å of its measured place, and every H within 0.14 Å. A measured place of H is often rough, above all where it was found with X-rays, which hardly see H and put it too near the atom that it is bonded to."], "notes_on_the_results": {"notes": ["Relaxed Mg(OH)₂: space group P-3m1, 5 atoms in the primitive cell, 8.61 Å³ per atom, 2.25 g/cm³", "Neighbours: Mg has 6 O at 2.10 Å [MgO₆ octahedron, angles 82 to 98°]. O has 1 H at 0.96 Å and 3 Mg at 2.10 Å. H has 1 O at 0.96 Å, and faces 3 O at 2.65 Å (O–H···O 136°). The shortest Mg–Mg distance is 3.17 Å.", "The strongest bonds, judged by their lengths, form layers, and the shortest contact between those is H–H at 2.07 Å. Between atoms other than H it is O–O at 3.41 Å.", "Formation energy: −1.876 eV per atom, from hcp Mg (space group P6_3/mmc), O₂ molecules and H₂ molecules.", "Magnetism: no moments.", "r²SCAN had relaxed the crystal to 8.01 Å³ per atom.", "Band gap (B3LYP): 6.24 eV, direct, at Γ. On this structure r²SCAN's gap is 4.75 eV, and direct."]}, "run_times": {"this_calculation": ["r²SCAN single point, 3 runs (5 atoms): from 1 s (100 k-points) to 4 s (245 k-points, spin-polarised) on 4 vCPUs (Intel Xeon), summing to 7 s.", "r²SCAN relaxation, 2 runs (5 atoms): 3 s (1,176 k-points, 2 steps) and 18 s (245 k-points, 10 steps) on 4 vCPUs (Intel Xeon).", "B3LYP relaxation (5 atoms, 100 k-points, 9 steps): 16 s on 16 vCPUs (Intel Xeon).", "r²SCAN single point with band energies, 2 runs (5 atoms, 245 k-points): 3 s (bands at 4 k-points) and 6 s (bands at 192 k-points) on 4 vCPUs (Intel Xeon).", "B3LYP single point (5 atoms, 144 k-points): 8 s on 16 vCPUs (Intel Xeon).", "Together these used 8.9 vCPU-minutes."]}}